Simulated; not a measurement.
{"formula": "InSb", "space_group": "F-43m", "property": "a dopant's or impurity's charge states, levels and formation energy", "of": {"defect": "Ti on In's site"}, "series": ["Guests on In's site in InSb (F-43m)", "Ti on In's site in different crystals"], "results": {"r²SCAN+rVV10": {"method": {"name": "r²SCAN+rVV10 supercell at one k-point, searched from several starting structures in PBEsol, corrected for its size, and set against HSE06's band edges, with the energies of the states that are stable or nearly so from a larger supercell of 128 atoms at four k-points", "program": "VASP 6.6.1 for the supercells and the alignment of the band edges, and our DFT code for the host's permittivities, gap in HSE06 and competing phases, with our own scripts for the search, the relaxations and the size correction", "known_error": "As it's run here, against 45 measured levels of 3d metals on a site (19 in Si or Ge), this method was 0.21 eV off on average, or 17% of the gap (101% at worst), and mostly too high, where guessing mid-gap is 24% off. Any that it didn't find in the gap (8) count as at its edge. That missed our pass mark, since it often mistook the change from one guest to another. As it's run here, 30 levels of 3d metals were 0.19 eV from measured ones on average, or 22% of their mean depth, and mostly too high. Any that it didn't find in the gap (1) count as at its edge. For impurities of all sorts it missed our pass mark in Ge, since it lacked over a fifth of the levels and it often mistook the change from one guest to another: 29 levels were 24% of the gap off on average, and mostly too high. The tests of the method as it's run here weren't blind: the calculation, and our rules for which values count, were refined after results on those cases had been seen, though nothing was fitted to them. With earlier builds and no larger supercell, a blind test passed our mark on 28 levels of Ti to Cu, nearly all in tetrahedral semiconductors, whose depths were 0.18 eV from measured ones on average (21% of the mean depth), though both in gaps of over 3.5 eV were 0.8 eV too high. Formation energies were checked only for 8 interstitial 3d metals in Si, and were 0.43 eV (16%) from measured ones on average, and mostly too low.", "formation_energies": "They are VASP's, all lowered by 0.02 eV, which is our DFT code's difference from it on single points at a charge of +1, each with its own elements. That is because VASP's PAW files here are lighter."}, "values": {"host_band_gap_in_HSE06_eV": 0.36, "stable_charges": [1, 0], "transition_levels": [{"charges": "+1/0", "above_valence_band_eV": 0.27, "below_conduction_band_eV": 0.09}], "formation_energy_with_fermi_level_at_valence_band_top_eV": {"+1": 1.27, "0": 1.54, "-1": 2.2}, "formation_energy_with_fermi_level_in_mid_gap_eV": 1.45, "growth_for_these_energies": {"favours_the_defect": "most", "chemical_potentials_from_elements_at_0_K_eV": {"Ti": -0.98, "In": -0.21}, "in_equilibrium_with": ["solid TiSb from the Materials Project"]}, "unpaired_electrons": {"+1": 0, "0": 1}}, "bader_charges": {"method": "Bader's partition of r²SCAN+rVV10's density in our DFT code, on VASP's structures and spins, in units of e. They are usually much smaller than formal charges.", "by_the_cell's_charge": {"+1": {"guest": 1.38, "atom_that_it_replaces": 0.53, "nearest_neighbours": [{"element": "Sb", "count": 4, "mean_charge": -0.72, "in_the_perfect_crystal": -0.53}]}, "0": {"guest": 1.32, "atom_that_it_replaces": 0.53, "nearest_neighbours": [{"element": "Sb", "count": 4, "mean_charge": -0.74, "in_the_perfect_crystal": -0.53}]}}}, "second_code": {"method": "Our DFT code repeated the stable states in r²SCAN+rVV10 as single points on VASP's structures and spins, with its own PAW files and its own energies of the elements. It then searched each for a lower electronic state, with the spin free and the atoms held. The structures, the band edges, any change in a larger supercell and any hydrogen-like estimate are taken from the first calculation, so those aren't checked.", "levels_above_valence_band": {"(+1/0)": {"VASP_eV": 0.27, "dft_eV": 0.24, "difference_as_percent_of_the_gap": -6.1}}, "formation_energy_from_the_elements_in_mid_gap": {"VASP_eV": 0.71, "dft_eV": 0.68, "difference_as_percent": -3.4}, "search_by_charge": {"+1": "It found no state more than 0.05 eV lower.", "0": "It found no state more than 0.05 eV lower."}}}, "HSE06": {"method": {"name": "HSE06 supercell at one k-point, with the atoms relaxed from where r²SCAN+rVV10 left them after a search in PBEsol, and corrected for its size, with r²SCAN+rVV10's changes of energy in a larger supercell of 128 atoms at four k-points", "program": "Our DFT code, after the semilocal runs in VASP 6.6.1, with our own scripts for the search, the relaxations and the size correction", "known_error": "As it's run here, against 45 measured levels of 3d metals on a site (19 in Si or Ge), this method was 0.18 eV off on average, or 16% of the gap (101% at worst), where guessing mid-gap is 24% off. Any that it didn't find in the gap (7) count as at its edge. That missed our pass mark, since it often mistook the change from one guest to another. As it's run here, 30 levels of 3d metals were 0.18 eV from measured ones on average, or 21% of their mean depth. Any that it didn't find in the gap (5) count as at its edge. For impurities of all sorts it missed our pass mark in Ge, since it lacked over a fifth of the levels and it often mistook the change from one guest to another: 30 levels were 24% of the gap off on average, and mostly too high. The tests of the method as it's run here weren't blind: the calculation, and our rules for which values count, were refined after results on those cases had been seen, though nothing was fitted to them."}, "values": {"host_band_gap_eV": 0.36, "stable_charges": [0], "transition_levels": []}}, "DD-RSH-CAM": {"method": {"name": "DD-RSH-CAM supercell at one k-point, with the atoms relaxed from where r²SCAN+rVV10 left them after a search in PBEsol, and corrected for its size, with r²SCAN+rVV10's changes of energy in a larger supercell of 128 atoms at four k-points", "program": "Our DFT code, after the semilocal runs in VASP 6.6.1, with our own scripts for the search, the relaxations and the size correction", "known_error": "As it's run here, against 42 measured levels of 3d metals on a site (19 in Si or Ge), this method was 0.23 eV off on average, or 19% of the gap (89% at worst), where guessing mid-gap is 24% off. Any that it didn't find in the gap (7) count as at its edge. That missed our pass mark, since it often mistook the change from one guest to another. It gave no value for 3 more. As it's run here, 27 levels of 3d metals were 0.44 eV from measured ones on average, or 51% of their mean depth. We count that as a miss. Any that it didn't find in the gap (7) count as at its edge. It gave no value for 3 more, which may be the harder ones. For impurities of all sorts it missed our pass mark in Ge, since it lacked over a fifth of the levels and it often mistook the change from one guest to another: 30 levels were 23% of the gap off on average, and mostly too high. The tests of the method as it's run here weren't blind: the calculation, and our rules for which values count, were refined after results on those cases had been seen, though nothing was fitted to them."}, "values": {"host_band_gap_eV": 0.44, "stable_charges": [0, -1], "transition_levels": [{"charges": "0/-1", "above_valence_band_eV": 0.41, "below_conduction_band_eV": 0.03}]}}}, "agreement": "The functionals r²SCAN+rVV10, HSE06 and DD-RSH-CAM disagree on whether this defect can turn positive (a donor level) or negative (an acceptor level): in r²SCAN+rVV10 it is stable at a charge of +1 and 0; in HSE06 at 0; in DD-RSH-CAM at 0 and −1. A level counts here however deep it is, and needn't dope the crystal. No level has a value in two of them. These results aren't independent: the hybrids start from r²SCAN+rVV10's structures and spins, or from each other's, and try no other charge, and r²SCAN+rVV10 takes HSE06's band edges.", "formation_energy_from_the_elements_in_mid_gap": {"about": "The guest comes from its element at 0 K, and any atom that it replaces returns to its own, so no compound limits their chemical potentials. The Fermi level is in the middle of HSE06's gap, and each method has its own lowest charge there. The elements have r²SCAN's structures and magnetic orders in each method, but for weak moments and moves worth under 0.05 eV, and any change that r²SCAN found in a larger supercell is added in each. Unless it's noted otherwise, the r²SCAN and rev-vdW-DF2 values are VASP's, shifted by our DFT code's difference from it on single points in r²SCAN. The HSE06 value comes from the same code and supercells as its levels, with no dispersion forces. The rev-vdW-DF2 value comes from single points in VASP on r²SCAN's structures and spins, at each charge within 0.5 eV of the lowest in r²SCAN. HSE06's and rev-vdW-DF2's formation energies haven't been checked against measurements. The charge in mid-gap is +1 in r²SCAN+rVV10, 0 in HSE06, +1 in rev-vdW-DF2. HSE06's value rests on elemental Ti, and a hybrid is poorly suited to a metal with partly filled d bands.", "r²SCAN+rVV10": {"program": "VASP, shifted towards our DFT code", "charge": 1, "energy_eV": 0.68}, "HSE06": {"program": "our DFT code", "charge": 0, "energy_eV": 0.53, "by_charge_with_fermi_level_at_valence_band_top_eV": {"0": 0.53}}, "rev-vdW-DF2": {"program": "VASP, shifted towards our DFT code", "charge": 1, "energy_eV": 0.56}, "agreement": {"on_the_sign": "they agree", "spread_eV": 0.15, "spread_as_percent_of_the_mean_size": 25}}, "explaining_quantities": {"about": "These are for the first supercell, and the charges that came out stable, except those whose energy is only an estimate. Each functional relaxes from the last one's structure, and stops once it's predicted to gain under 8 meV more (16 in r²SCAN, after its first step), so distances may be a few hundredths of an Å off its own minimum, or still the last one's. One k-point can split bonds that should be equal, by as much as 6% for a soft centre in a narrow gap, and so a splitting of that size doesn't show a real distortion. A guest's move off its site may be false too. Orbitals are Kohn–Sham ones at the supercell's one k-point, which misses the band edges, and count from that functional's own valence-band top with no correction for the cell's charge, so they aren't transition levels. The nearest atoms needn't all be bonded.", "host_band_edges_on_r²SCAN+rVV10's_structure_with_the_mean_potentials_aligned": {"r²SCAN+rVV10": {"valence_band_top_eV": 0.0, "conduction_band_bottom_eV": 0.11}, "HSE06": {"valence_band_top_eV": -0.2, "conduction_band_bottom_eV": 0.16}}, "host_static_permittivity_in_HSE06_principal_values": [16.0, 16.0, 16.0], "r²SCAN+rVV10": {"moments_and_shares": "within VASP's atomic spheres", "nearest_atoms_of_the_replaced_atom_Å": {"Sb": [2.82, 2.82, 2.82, 2.82]}, "by_charge": {"+1": {"nearest_atoms_Å": {"Sb": [2.7, 2.7, 2.72, 2.72]}, "guest_off_its_site_Å": 0.1, "largest_move_of_a_host_atom_Å": 0.2, "the_cell's_moment_μB": 0, "highest_filled_orbital": {"eV": -0.23, "percent_on_the_guest": 8}, "lowest_empty_orbital": {"eV": 0.4, "percent_on_the_guest": 80}}, "0": {"nearest_atoms_Å": {"Sb": [2.74, 2.74, 2.75, 2.75]}, "guest_off_its_site_Å": 0.12, "largest_move_of_a_host_atom_Å": 0.16, "the_cell's_moment_μB": 1, "moment_on_the_guest_μB": 0.95, "highest_filled_orbital": {"eV": -0.04, "percent_on_the_guest": 79}, "lowest_empty_orbital": {"eV": 0.5, "percent_on_the_guest": 82}}}}, "HSE06": {"moments_and_shares": "Hirshfeld's and Voronoi's, in our DFT code", "nearest_atoms_of_the_replaced_atom_Å": {"Sb": [2.82, 2.82, 2.82, 2.82]}, "by_charge": {"0": {"nearest_atoms_Å": {"Sb": [2.75, 2.76, 2.76, 2.77]}, "guest_off_its_site_Å": 0.12, "largest_move_of_a_host_atom_Å": 0.14, "the_cell's_moment_μB": 1, "moment_on_the_guest_μB": 1.03, "highest_filled_orbital": {"eV": -0.23, "percent_on_the_guest": 3}, "lowest_empty_orbital": {"eV": 1.13, "percent_on_the_guest": 63}}}}, "DD-RSH-CAM": {"moments_and_shares": "Hirshfeld's and Voronoi's, in our DFT code", "nearest_atoms_of_the_replaced_atom_Å": {"Sb": [2.82, 2.82, 2.82, 2.82]}, "by_charge": {"0": {"nearest_atoms_Å": {"Sb": [2.75, 2.76, 2.77, 2.77]}, "guest_off_its_site_Å": 0.13, "largest_move_of_a_host_atom_Å": 0.15, "the_cell's_moment_μB": 1, "moment_on_the_guest_μB": 1.07, "highest_filled_orbital": {"eV": -0.21, "percent_on_the_guest": 3}, "lowest_empty_orbital": {"eV": 1.24, "percent_on_the_guest": 56}}, "-1": {"nearest_atoms_Å": {"Sb": [2.79, 2.79, 2.8, 2.8]}, "guest_off_its_site_Å": 0.07, "largest_move_of_a_host_atom_Å": 0.07, "the_cell's_moment_μB": 2, "moment_on_the_guest_μB": 1.76, "highest_filled_orbital": {"eV": -0.15, "percent_on_the_guest": 2}, "lowest_empty_orbital": {"eV": 1.59, "percent_on_the_guest": 3}}}}}, "structure": {"host": {"relaxed_in": "r²SCAN+rVV10", "relaxed_by": "our DFT code", "cell": {"a": 6.521}, "sites": [["In", "4a", 0, 0, 0], ["Sb", "4c", 0.25, 0.25, 0.25]], "starting_structure": "a measured one from the Crystallography Open Database"}, "defect_in_r²SCAN+rVV10": {"supercell_vectors_Å": [[9.781, 0.0, -9.781], [0.0, 9.781, -9.781], [9.781, 9.781, 0.0]], "the_16_nearest_atoms_from_the_guest_by_charge_Å": {"+1": [["Sb", 1.52, 1.65, 1.51], ["Sb", -1.51, 1.67, -1.5], ["Sb", -1.6, -1.49, 1.62], ["Sb", 1.63, -1.49, -1.59], ["In", -3.26, -3.16, 0.0], ["In", 0.01, -3.16, -3.26], ["In", 0.03, -3.16, 3.29], ["In", 3.29, -3.16, 0.04], ["In", -3.24, 0.13, -3.24], ["In", 3.26, 0.14, 3.26], ["In", 3.29, 0.15, -3.26], ["In", -3.26, 0.15, 3.29], ["In", 0.04, 3.36, -3.24], ["In", -3.25, 3.37, 0.04], ["In", -0.01, 3.36, 3.26], ["In", 3.27, 3.36, -0.01]], "0": [["Sb", -1.63, -1.49, 1.62], ["Sb", 1.66, -1.48, -1.6], ["Sb", 1.55, 1.67, 1.54], ["Sb", -1.53, 1.68, -1.54], ["In", 0.02, -3.13, -3.25], ["In", 0.01, -3.13, 3.27], ["In", -3.27, -3.14, 0.01], ["In", 3.29, -3.14, 0.01], ["In", -3.24, 0.17, -3.24], ["In", 3.25, 0.17, 3.24], ["In", -3.26, 0.14, 3.27], ["In", 3.28, 0.14, -3.26], ["In", -3.23, 3.36, 0.0], ["In", 3.24, 3.36, 0.01], ["In", 0.01, 3.37, -3.24], ["In", 0.01, 3.37, 3.24]]}}}, "notes": {"on all the methods": ["Charges from +1 to −3 were calculated, in a supercell of 54 atoms whose images lie 13.8 Å apart. There, at one mean-value k-point, away from Γ, VASP relaxed 33 defect structures with PBEsol, and then, with r²SCAN+rVV10, the best at each charge that the defect held. A relaxation stops, often at its first step in the second functional, once it is predicted to gain under 4 meV more in the first or 8 meV in the second (16 after its first step), and that gain is counted. One that runs out of steps may have up to 50 meV left. The size correction (after Kumagai and Oba) uses a static permittivity of 16.0, from our DFT code's perturbation theory with HSE06. That permittivity may not be converged. Of the structures in PBEsol, 12 began from random distortions, at charges of +1, 0 and −1. Where PBEsol left other forms near the best there, the lowest few were relaxed in r²SCAN+rVV10 too. That stage found no clearly lower state that is counted.", "Only the nearest neighbours are listed, so longer bonds may be left out.", "Every value leaves out spin–orbit coupling.", "The host was relaxed with its symmetry kept. On a coarser k-mesh that both codes took, VASP's gap with the supercell's PAW files differs from our DFT code's in HSE06 by +0.021 eV (+5.8%), and in DD-RSH-CAM by +0.098 eV (+22.5%). The conduction-band bottom is set by our DFT code's gap, so depths below it from VASP's cells would change by as much against VASP's own.", "DD-RSH-CAM's share of exact exchange comes from the electronic permittivity in HSE06, since r²SCAN nearly closes the gap, and wasn't made self-consistent. Fitted to the screening in the random-phase approximation on r²SCAN's bands, its inverse range is 1.12 Å⁻¹.", "Spin–orbit coupling closes the host's gap in r²SCAN, or nearly does, and may invert its bands, so that gap's change may understate how far the edges move.", "The search can still miss a lower structure. In 91 settled defects of a random sample, twelve further random starting structures at each charge that they held lowered the least energy at some Fermi level by over 0.1 eV in 11, in r²SCAN's first supercell. The median of those falls was 0.4 eV (17% of the gap), and the largest 1.9 eV. Counting unstable charges too, 27 of 424 states fell by over 0.1 eV. This record's values include no such further random structures.", "To scale any error here, 0.1 eV is 28% of this crystal's gap in HSE06. The tests and other runs of ours that the methods' notes cite mostly used earlier builds of the programs."], "on r²SCAN+rVV10": ["Aligned by the mean electrostatic potential, HSE06's valence-band top lies 0.20 eV below r²SCAN+rVV10's, and its conduction-band bottom 0.05 eV above r²SCAN+rVV10's, whose gap is 0.11 eV with the supercell's settings. Spin–orbit coupling is left out, and may narrow that gap by up to a few tenths of an eV. Unless it is said below, a deep level stays put while those edges move, so its depth changes by that edge's shift.", "With r²SCAN+rVV10, VASP also relaxed the states that are stable or nearly so in a larger supercell, of 128 atoms whose images lie 18.4 Å apart, and corrected them likewise. That changed their energies by −0.01 eV at +1 and +0.03 eV at 0. In that cell they and the perfect crystal were last relaxed with four k-points in place of one, which by itself changed their energies by up to 0.02 eV. The results include those changes, while the structures are the first cell's. Any other charge takes the change of the nearest one that was repeated. Counting from the valence-band top, the first cell alone gave (+1/0) at 0.22 eV.", "No negative state was found to be stable in the gap (though the crossing (0/−1) lies only 0.30 eV inside the conduction band).", "At a charge of +1, it has 4 Sb at 2.71 Å, where In had 4 Sb at 2.82 Å. At a charge of 0, with one unpaired electron and 85% of the atoms' spin on one Ti, it has 4 Sb at 2.74 Å, where In had 4 Sb at 2.82 Å.", "Where Ti has a partly filled d or f shell, its levels are less sure, since r²SCAN misplaces such a shell.", "With the Fermi level at the valence-band top, the formation energy is 3.76 eV at a charge of −2 and 5.57 eV at −3. By these runs those charges are never stable, and in a larger cell the defect may not keep them.", "The chemical potentials rest on energies at 0 K in r²SCAN+rVV10, by our DFT code, of the elements, the host and any competing phases, each relaxed within its symmetry and searched for lower magnetic states in small cells. Those phases were picked from lists of known and predicted crystals by earlier calculations and learned potentials' estimates, so one may have been missed. Unmeasured cells that seem to be only the host with a little of the guest weren't counted.", "The formation energy depends only on the difference between the two chemical potentials, and other pairs may give the same."], "on HSE06": ["Our DFT code then relaxed the perfect cell and five of the defect's structures in HSE06, on the same lattice but without dispersion forces. The perfect cell's atoms hardly moved. The valence-band top is the perfect cell's highest level, moved by HSE06's step from its k-point to the true top, and the gap of 0.4 eV is HSE06's by our DFT code. Spin–orbit coupling is left out, and may narrow that gap by up to a few tenths of an eV.", "At each structure's end our DFT code searched for a lower electronic state, with the net spin free. The atoms were held in that search, so it can miss a state that is lower only once they have moved. For the states that count it found none more than 0.03 eV lower.", "With r²SCAN+rVV10, VASP also relaxed the states that are stable or nearly so in a larger supercell, of 128 atoms whose images lie 18.4 Å apart, and corrected them likewise. That changed their energies by −0.01 eV at +1 and +0.03 eV at 0. In that cell they and the perfect crystal were last relaxed with four k-points in place of one, which by itself changed their energies by up to 0.02 eV. HSE06 wasn't run in that cell, and its energies at those charges are given the same changes. Any other charge takes the change of the nearest one that was repeated.", "The defect is neutral at every Fermi level, with no level found in the gap. No positive state was found to be stable in the gap (though the crossing (+1/0) lies only 0.12 eV inside the valence band). No negative state was found to be stable in the gap (though the crossing (0/−1) lies only 0.17 eV inside the conduction band).", "Counting from the valence-band top, the study from r²SCAN+rVV10's energies, in the same gap, has (+1/0) at 0.27 eV.", "At a charge of 0, with one unpaired electron and 92% of the atoms' spin on one Ti, it has 4 Sb at 2.76 Å, where In had 4 Sb at 2.82 Å.", "The defect's own relaxation in HSE06 gained 0.00 eV at +1, 0.01 eV at 0, 0.02 eV at −1, 0.02 eV at −2 and 0.01 eV at −3.", "Where Ti has a partly filled d or f shell, its levels are less sure, since its starting structures and spins come from semilocal functionals, and a hybrid too can misplace such a shell."], "on DD-RSH-CAM": ["Our DFT code then relaxed the perfect cell and five of the defect's structures in DD-RSH-CAM, on the same lattice but without dispersion forces. The perfect cell's atoms hardly moved. The valence-band top is the perfect cell's highest level, moved by DD-RSH-CAM's step from its k-point to the true top, and the gap of 0.4 eV is DD-RSH-CAM's by our DFT code. Spin–orbit coupling is left out, and may narrow that gap by up to a few tenths of an eV. DD-RSH-CAM's share of exact exchange falls from 100% at short range to 7% at long range, which is the inverse of the crystal's electronic permittivity, and is half way between at 0.4 Å.", "At each structure's end our DFT code searched for a lower electronic state, with the net spin free. The atoms were held in that search, so it can miss a state that is lower only once they have moved. At a charge of +1 it found a state 0.09 eV lower, with a net moment of 2.0 μB, which isn't counted, since a carrier is in a band or a wide orbital there, which gains too much by exchange with itself in so small a cell.", "With r²SCAN+rVV10, VASP also relaxed the states that are stable or nearly so in a larger supercell, of 128 atoms whose images lie 18.4 Å apart, and corrected them likewise. That changed their energies by −0.01 eV at +1 and +0.03 eV at 0. In that cell they and the perfect crystal were last relaxed with four k-points in place of one, which by itself changed their energies by up to 0.02 eV. DD-RSH-CAM wasn't run in that cell, and its energies at those charges are given the same changes. Any other charge takes the change of the nearest one that was repeated.", "As the Fermi level rises through the gap, the defect's charge goes from 0 to −1. (0/−1) lies 0.41 eV above the valence-band top and 0.03 eV below the conduction-band bottom. No positive state was found to be stable in the gap (though the crossing (+1/0) lies only 0.35 eV inside the valence band).", "Counting from the valence-band top, the study from r²SCAN+rVV10's energies, in HSE06's gap of 0.4 eV, has (+1/0) at 0.27 eV. That puts (+1/0) 0.09 eV below HSE06's conduction-band bottom.", "At a charge of 0, with one unpaired electron and 91% of the atoms' spin on one Ti, it has 4 Sb at 2.76 Å, where In had 4 Sb at 2.82 Å. At a charge of −1, with two unpaired electrons and 88% of the atoms' spin on one Ti, it has 4 Sb at 2.79 Å, where In had 4 Sb at 2.82 Å.", "In DD-RSH-CAM some of the charge is in a band at a charge of −2, so that state is left out.", "The defect's own relaxation in DD-RSH-CAM gained 0.00 eV at +1, 0.01 eV at 0, 0.03 eV at −1 and 0.05 eV at −3.", "Where Ti has a partly filled d or f shell, its levels are less sure, since its starting structures and spins come from semilocal functionals, and a hybrid too can misplace such a shell.", "The level (0/−1) lies so near the conduction-band bottom that the charge −1 may not be stable."]}, "run_times": ["HSE06 single point, with a search for lower states, in our DFT code (54 atoms): 862 s on 8 vCPUs (Intel Xeon).", "HSE06 relaxation, with a search for lower states, in our DFT code, 6 runs (54 atoms): 262 to 1,425 s each on 8 vCPUs (AMD EPYC, Intel Xeon).", "HSE06 band edges of the host in our DFT code (2 atoms): 27 s on 16 vCPUs (Intel Xeon).", "DD-RSH-CAM single point, with a search for lower states, in our DFT code (54 atoms): 407 s on 8 vCPUs (Intel Xeon).", "DD-RSH-CAM relaxation, with a search for lower states, in our DFT code, 6 runs (54 atoms): 444 to 3,515 s each on 8 vCPUs (AMD EPYC, Intel Xeon).", "DD-RSH-CAM band edges of the host in our DFT code (2 atoms): 105 s on 16 vCPUs (Intel Xeon).", "HSE06 single point of a reference in our DFT code, 2 runs (1 to 2 atoms): 15 to 21 s each on 8 vCPUs (AMD EPYC).", "r²SCAN+rVV10 single point, with a search for lower states, in our DFT code, 3 runs (54 atoms): 46 to 154 s each on 8 vCPUs (AMD EPYC, Intel Xeon).", "r²SCAN+rVV10 single point of a reference in our DFT code, 2 runs (1 to 2 atoms): 3 to 5 s each on 8 vCPUs (AMD EPYC)."]}